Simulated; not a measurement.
{"formula": "BiCrO3", "space_group": "R-3c", "property": "relaxed structure and formation energy", "method": {"name": "r²SCAN+U (U = 1 eV on Cr)", "program": "dft", "known_error": "On oxides and halides with a U in our tests, it missed measured formation enthalpies by 0.03 eV per atom and volumes by 1% on average. Its competing phases and elements may have used any of our builds. Put on one zero, their energies agreed within 0.13 meV per atom in nine of ten, but about one magnetic run in fifty ended in another state."}, "notes": ["A learned potential took the relaxation's first steps, and DFT finished it. No distortion of lower symmetry was looked for, except any that an order of spins or orbitals brings, so the crystal may be unstable against one.", "The values with spin–orbit coupling rest on a further run, with no atom moved and the spins started along c. All the others leave it out. In our tests on four compounds of Pb, formation energies lay 0.12 eV per atom below measured enthalpies on average without the coupling, and 0.03 below with it.", "The hull is built from a list of measured and predicted phases of these elements, in the same method. Most of those were relaxed by a learned potential and then loosely by DFT, which in a few left the potential's cell as it was.", "The energies of the metals with a U, and of O₂, F₂ and Cl₂, each have a shift that is fitted to measured formation enthalpies.", "The formation energy is relative to rhombohedral Bi, Cr's fitted energy and O₂'s fitted energy.", "In our tests on oxides, the gap in r²SCAN with a U missed measured ones by 0.5 eV on average, and was about as often too wide as too narrow.", "With spin–orbit coupling a gap in r²SCAN+U is usually too narrow, so it needn't be nearer the real one than the gap without.", "r²SCAN+U can choose the wrong magnetic order, or give one to a crystal that really has none."], "values": {"formation_energy_eV_per_atom": -1.826, "energy_above_hull_meV_per_atom": 48, "band_gap_eV": 1.93, "gap_is_direct": true, "least_direct_gap_eV": 1.93, "density_g_per_cm3": 8.86, "volume_Å3_per_atom": 11.58, "magnetic_order": "antiferromagnetic", "kind_of_order_is_decided_in_this_method": true, "net_moment_μB_per_formula_unit": 0.0, "formation_energy_with_spin_orbit_eV_per_atom": -1.728, "band_gap_with_spin_orbit_eV": 1.61, "dimensions_of_bonding": 3, "is_polar": false, "nearest_neighbours_Å": {"Cr–O": 1.98, "Bi–O": 2.33}, "neighbours": {"Bi": "9 O (3 at 2.33 and 6 at 2.74 Å) [3 more O at 3.20 Å]", "Cr": "6 O at 1.98 Å [CrO₆ octahedron]", "O": "2 Cr at 1.98 Å (155° apart) and 3 Bi (1 at 2.33 and 2 at 2.74 Å)"}, "shortest_distances_of_other_pairs_Å": {"Bi–Cr": 3.28, "Bi–Bi": 3.87, "Cr–Cr": 3.87}, "lowest_mixture_of_other_formulas": [{"formula": "Bi2O3", "space_group": "P2_1/c", "share_of_atoms": 0.5, "formation_energy_eV_per_atom": -1.373, "structure_is_from": "the Materials Project"}, {"formula": "Cr2O3", "space_group": "R-3c", "share_of_atoms": 0.5, "formation_energy_eV_per_atom": -2.375, "structure_is_from": "the Materials Project"}], "energy_above_that_mixture_meV_per_atom": 48}, "measured": ["Measured on BiCrO3 (monoclinic distorted perovskite, C2/c): band gap 1.4 eV (powder, soft X-ray emission and absorption).", "Measured on BiCrO3 (C2/c): band gap 2.7 eV (approximate value).", "Measured on BiCrO3 (perovskite, C2/c): density 8.715 g/cm³ (from unit-cell volume).", "Measured on BiCrO3 (C2/c): saturation moment per atom 0.01 μB (in a saturating field, approximate weak net moment of antiferromagnet, below 120 K).", "Measured on CrBiO3 (C2/c): volume 11.79 Å³/atom (130 K, diffraction).", "Measured on CrBiO3 (C2/c): volume 11.78 Å³/atom (7 K, diffraction)."], "structure": {"cell": {"a": 5.532, "c": 13.107}, "sites": [["Bi", "6a", 0, 0, 0.25], ["Cr", "6b", 0, 0, 0], ["O", "18e", 0.422, 0, 0.25]], "relaxed_in": "r²SCAN+U (U = 1 eV on Cr)", "before_relaxation": {"source": "a calculated one from the Open Quantum Materials Database", "space_group": "R-3c", "cell": {"a": 5.56, "c": 13.139}, "sites": [["Bi", "6a", 0, 0, 0.25], ["Cr", "6b", 0, 0, 0], ["O", "18e", 0.4205, 0, 0.25]]}}, "notes_on_the_results": {"notes": ["Through its 9 O, Bi shares faces with 2 Cr, edges with 6 Bi and 6 Cr, and corners with 6 Bi. Through its 6 O, Cr shares faces with 2 Bi, edges with 6 Bi, and corners with 6 Cr (Cr–O–Cr 155°).", "Another structure of this formula, one from the Materials Project in space group Pnma, lies 28 meV per atom below the crystal. That structure has a formation energy of −1.854 eV per atom and 11.7 Å³ per atom, and is listed with 20 atoms in its primitive cell. On its own mesh of k-points, that structure's gap is 2.5 eV in r²SCAN+U (a full calculation may find another magnetic order, and a gap that differs by about 1 eV). The Materials Project or the COD lists a sample in that space group.", "Another structure of this formula, a measured one (COD 4004038) in space group C2/c, lies 28 meV per atom below the crystal.", "Occupations of the d shells' natural orbitals, out of 1 for each spin, with U = 1 eV on Cr: Cr, majority 0.98 × 3, 0.30 × 2 and minority 0.24 × 2, 0.11, 0.10 × 2.", "The band gap is direct, at the zone-boundary point k = (0, 0, 1.5). Here k is in the reciprocal axes of the conventional cell."]}, "run_times": {"relaxation_and_ground_state": ["The learned potential PET-OMat, first guess at the structure, which DFT may not use (10 atoms): 13 s on 4 vCPUs (AMD EPYC).", "r²SCAN+U single point, 10 runs: from 8 s (10 atoms, 4×4×4 k-mesh, light settings) to 27 s (20 atoms, 32 k-points, spin-polarised, light settings) on 4 vCPUs (Intel Xeon), summing to 2.7 min.", "r²SCAN+U relaxation, 2 runs (10 atoms, 80 k-points, spin-polarised, 5 steps): 19 to 24 s each on 4 vCPUs (Intel Xeon).", "r²SCAN+U single point with band energies (10 atoms, 7×7×7 k-mesh, bands at 91 k-points, spin-polarised): 16 s on 16 vCPUs (Intel Xeon).", "r²SCAN+U single point with band energies, 2 runs (10 atoms, spin-polarised): 10 s (4×4×4 k-mesh, bands at 8 k-points) and 18 s (7×7×7 k-mesh, bands at 3 k-points) on 4 vCPUs (Intel Xeon).", "r²SCAN+U+SOC single point with band energies (10 atoms, 4×4×4 k-mesh, bands at 8 k-points): 22 s on 4 vCPUs (Intel Xeon).", "r²SCAN+U+SOC single point with band energies (10 atoms, 4×4×4 k-mesh, with a search for the band edges over many further k-points): 10 s on 16 vCPUs (Intel Xeon).", "Together these used 25 vCPU-minutes."]}}